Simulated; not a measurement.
{"fragment": "SiBrI", "formula": "SiBrI", "face": "C49-TiSi₂(021)", "about": "Part of a network of reactions for the thermal atomic layer deposition of TiSi2 on itself. The slab was cut from the crystal at rev-vdW-DF2's lattice (a = 3.537, b = 13.585, c = 3.572 Å), and is 8.6 Å thick, with its lowest 56% of atoms held and Si outermost. In rev-vdW-DF2 it had the lowest surface energy, by only 0.1%, of 34 endings of 9 low-index faces that aren't polar, each in its smallest cell, at chemical potentials midway between those of the film's equilibria with its two neighbouring solids. In rev-vdW-DF2's tests of this slab with Cl, CO and an adatom, a finer k-mesh than the energies' moved an energy of adsorption by up to 0.010 eV (0.7%), a wider cell (where the site was the same) by 0.01 eV (0.8%), and more held layers by 0.04 eV (3.3%), where the percentages are of those energies' mean size. By rev-vdW-DF2's static energies this ending would take up more Si even at the film's Si-poor limit, so a lone fragment here binds to a face that would probably be partly covered. The solid TiSi2 of a cycle's reactions is the usual form, against which this one's static energy is -0.015 eV an atom in rev-vdW-DF2. The film is taken to be this form of the crystal, though it may grow in another, or be amorphous.", "method": "Plane-wave PAW DFT. rev-vdW-DF2 made the structures and vibrations, from starts that learned potentials proposed, and r²SCAN+rVV10, optB88-vdW and RPBE are single points on those structures. optB88-vdW is close kin to rev-vdW-DF2, so their agreement shows little, and RPBE has no dispersion, so it binds large fragments too weakly. A star marks what is adsorbed. Each fragment is alone in its cell on a clean face, where a film that grows is crowded and rough. Energies are electronic, with no zero-point energy unless they say so. The slab is Ti30Si60, with its lowest 50 atoms held, in a cell of 1.36 nm² by 25 Å, with a dipole correction. Its k-mesh is 2×2 shifted for structures and 3×3 for energies, which are extrapolated from a Gaussian smearing of 0.2 eV. Each energy had a search for lower electronic states. rev-vdW-DF2's also tested for a magnet, and the other methods have spin only where it found one. Free molecules and solids were relaxed in rev-vdW-DF2 too, in cells and meshes of their own, and each method has one cutoff for them and the slab. Atoms count as bonded within 1.22 times the sum of their covalent radii plus 0.1 Å, and hollows of different stacking aren't told apart. Wavenumbers are with the slab held still, so by the reduced mass the stretch of a bond to one of its atoms is too low, by up to about half where that atom is much the lighter.", "search": "The learned potential PET-MAD relaxed 112 starts, which were made by docking it at random sites. It then tried 64 changes to the lowest. Another learned potential relaxed 144 more starts. DFT relaxed 5 of the proposed structures.", "known_errors": ["Against 9 binding energies of H, O and small molecules on Ru, Rh and Ir, derived from measurements, the mean absolute error was 0.33 eV (29% of the mean size) in rev-vdW-DF2, 0.49 (43%) in r²SCAN+rVV10, 0.33 (29%) in optB88-vdW and 0.29 (25%) in RPBE. In rev-vdW-DF2, all of them were too strong. RPBE's error is mostly that of NH₃ and two alkanes, which it binds too weakly or not at all. In rev-vdW-DF2, 7 differences between them of over 0.2 eV (0.61 on average) were 25% off, and 100% had the right sign. So rev-vdW-DF2 missed our pass mark (0.2 eV and 25%, with differences under 50% off and 85% right in sign). Trends between faces are barely tested. No measured case had a halogen, a precursor or a large ligand, or was on Mo or a compound.", "A random 75 early fragments were searched again, about three times as hard and from another seed. In rev-vdW-DF2 that found a state over 0.1 eV lower (3% of a mean formation energy) in 6 of them, by at most 0.8 eV. The larger ones among them had had about 50 to 65 starts on PET-MAD, where later ones have 112."], "first_starts_that_became_something_else_on_PET-MAD": {"SiBr* + I*": 32, "SiI* + Br*": 13, "Br* + I* + Si*": 7}, "formation_energy_eV": {"reaction": "HBr(g) + SiH4(g) + HI(g) → SiBrI* + 3 H2(g)", "rev-vdW-DF2": -2.43, "r²SCAN+rVV10": -2.38, "optB88-vdW": -2.37, "RPBE": -1.33, "range": "1.10 eV, 52% of their mean size (0.06 eV without RPBE)", "signs": "agree"}, "in_rev-vdW-DF2": {"bonded": "Si to 1 Si and 1 Ti; I to 1 Si and 1 Ti", "bonds_to_the_slab_Å": {"Si2–Si(s)": [2.35], "Si2–Ti(s)": [2.5], "I3–Si(s)": [2.66], "I3–Ti(s)": [2.99]}, "own_bonds_Å": {"Br1–Si2": 2.25, "Si2–I3": 2.94}, "bader_charge_e": -0.4, "bader_charges_e": {"Br1": -0.63, "Si2": 0.58, "I3": -0.35}, "work_function_eV": {"clean": 4.95, "with_it": 4.75}, "d_band_centre_of_the_bonded_atoms_when_clean_eV": 1.01, "largest_move_of_a_slab_atom_Å": 0.35, "wavenumbers_cm-1": "31 36 50 61 84 109 155 249 443", "poses_and_their_eV_above_it_on_the_structures_mesh": [["Si to 1 Si and 1 Ti; I to 1 Si and 1 Ti", 0.0], ["Si to 2 Si", 0.05], ["Si to 2 Si", 0.08], ["Si to 2 Si", 0.15]], "structure_Å": "Br1 0.00 0.00 3.28; Si2 0.66 -0.32 1.16; I3 2.65 -2.43 1.66; Ti(s) 1.16 0.69 -1.07; Si(s) -0.77 -1.54 -0.25; Ti(s) 3.76 -1.66 -1.01; Si(s) 1.97 -3.77 -0.53"}, "run_times": ["a search for a fragment's poses with the learned potential PET-MAD (93 atoms): 535 s on 16 vCPUs (AMD EPYC).", "relaxations with a learned potential, and not DFT (93 atoms): 20 s on one shared H100.", "rev-vdW-DF2 relaxation of a slab, 6 runs (90 to 93 atoms): 52 to 113 s each on 16 vCPUs (AMD EPYC, Intel Xeon).", "rev-vdW-DF2 single point on a slab, with a search for lower electronic states, 4 runs (90 to 93 atoms): 31 to 355 s each on 16 vCPUs (AMD EPYC, Intel Xeon).", "r²SCAN+rVV10 single point on a slab, with a search for lower electronic states, 2 runs (90 to 93 atoms): 119 to 209 s each on 16 vCPUs (AMD EPYC, Intel Xeon).", "optB88-vdW single point on a slab, with a search for lower electronic states, 2 runs (90 to 93 atoms): 33 to 50 s each on 16 vCPUs (AMD EPYC).", "RPBE single point on a slab, with a search for lower electronic states, 2 runs (90 to 93 atoms): 44 s each on 16 vCPUs (AMD EPYC).", "rev-vdW-DF2 force constants of an adsorbate by finite differences in the DFT code (93 atoms): 186 s on 16 vCPUs (AMD EPYC)."]}